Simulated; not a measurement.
{"series": "Ga on the Si site of amorphous Si₃N₄ in a stack of Si₃N₄ on the polar faces of Al₀.₂₅Ga₀.₇₅N, by its depth at interface 1, the metal face, (0001), of Al₀.₂₅Ga₀.₇₅N under Si₃N₄", "what_changes": "its depth, and with it the local bonds and strain, and the potential of any built-in field, which in a glass is an accident of this small cell", "about": "These values are gathered from the members' own records, and the series may have further members that aren't given here. A pair of members is compared in the methods that have both. The methods disagree on it if two put it in opposite orders, each by more than any stated margin, and it's otherwise too close to tell if one is within that margin. Signs are counted likewise. A percentage is null where the mean size is within the margin. Agreement between methods doesn't show that they're right.", "quantities": [{"quantity": "the level +1/0, in eV over the valence edge of Al₀.₂₅Ga₀.₇₅N", "methods_and_checks": ["Plane-wave PAW DFT, with waves that fade out about a cutoff of 510 eV and end at 561, the one k-point (¼, ¼, ¼) and 0.01 eV of Gaussian smearing. The meta-GGA r²SCAN and the screened hybrid HSE06 each relaxed all the atoms, at a fixed lattice. Each cell is a periodic stack of 200 to 350 atoms or so, and a charge's images are corrected for in a model of layered dielectrics. Each charge has the lowest form that a search found near that site with the charge kept at the defect. Where a level lies outside the stack's gap, one of its charges is only metastable, and may lie several eV over a form that gives its carrier to the bands. A layer's band edges are calculated apart, in the same functional on a k-mesh, and lined up by the potential at its inner atoms. They are the bulk material's, and lack a thin layer's confinement, though a monolayer's are those of the lone sheet. A crystal's have r²SCAN's shift from spin–orbit coupling, which nothing else has, and a glass's lie in the tails of its bands. Against 10 measured levels of dangling bonds at Si and SiC under SiO₂, HSE06 was 0.58 eV off on average (28% of the gap). That failed our check, as it did no better between like cases than predicting no change. On Si its +1/0 levels were on average 0.31 eV too low (28%), and its 0/−1 levels 0.13 eV too high (12%). On SiC those of a C adatom over a second-layer C, which may not be the measured centre, were 2.01 eV too high (62%). On the hollow site, which was tried afterwards, its +1/0 level was 0.43 eV too low (13%), and its 0/−1 level 0.92 eV too high (28%). Against 46 measured levels of main-group defects in bulk crystals, placed in the middle of such stacks' channels, HSE06 gave a value for 43, and was 0.13 eV off on average (7% of the gap). That missed our marks, but beat predicting no change between like cases. Against 24 measured levels of transition metals placed likewise, HSE06 was 0.18 eV off on average (13% of the gap). That passed our check. Against 9 measured levels in insulators, which are less surely assigned, HSE06 gave a value for 7, and was 0.54 eV off on average (8% of the insulator's calculated gap), mostly too low. That missed our marks, but beat predicting no change between like cases. Against 36 measured valence offsets at insulators, HSE06 was 0.73 eV off on average (36% of their size), mostly too low. That missed our marks, but beat predicting no change between like cases. HSE06's isotropic hyperfine couplings were a median of 22% from 9 measured ones. That missed our marks, but beat predicting no change between like cases."], "members": [{"member": "1.7 Å into the amorphous Si₃N₄ from interface 1, the metal face, (0001), of Al₀.₂₅Ga₀.₇₅N under Si₃N₄ (at Si198, which was bonded to four N)", "note": "In HSE06's charge +1 the stack's own anions have bonded to each other (N243–N253), which takes two holes. A level that makes such a bond may be the stack's own, and the search reaches it beside only some defects.", "HSE06": 0.7, "HISS": 1.05, "TASK": -0.39}, {"member": "1.9 Å into the amorphous Si₃N₄ from interface 1, the metal face, (0001), of Al₀.₂₅Ga₀.₇₅N under Si₃N₄ (at Si229, which was bonded to four N)", "note": "In HSE06 these two charges are never the lowest together. In HSE06 these atoms have left their sites in the clean stack, by up to 2.0 Å: in charge +1, Ga293 and Si203. The energies and levels of such a charge include that rearrangement. In HSE06's charge +1 the stack's own anions have bonded to each other (N281–N291), which takes two holes. A level that makes such a bond may be the stack's own, and the search reaches it beside only some defects. In HSE06's charge +1, 0 and −1 one of the stack's own H atoms has left its bond (Al136–H159 and N155–H156), which makes another defect. Its energy and levels include that reaction.", "HSE06": 2.16, "HISS": 2.55, "TASK": 1.19, "r²SCAN": 1.24}, {"member": "4.0 Å into the amorphous Si₃N₄ from interface 1, the metal face, (0001), of Al₀.₂₅Ga₀.₇₅N under Si₃N₄ (at Si202, which was bonded to four N)", "note": "In HSE06 these two charges are never the lowest together. In HSE06's charge +1 the defect's rebonding has left Si222 short of a bond, about 5 Å away and 2.8 Å into the amorphous Si₃N₄ from interface 2, the N face, (000-1), of Al₀.₂₅Ga₀.₇₅N under Si₃N₄. A carrier on such an atom counts as staying at the defect, but the place given and the model of the images don't follow it there. In HSE06's charge +1 the stack's own anions have bonded to each other (N238–N289), which takes two holes. A level that makes such a bond may be the stack's own, and the search reaches it beside only some defects.", "HSE06": 1.0, "HISS": 1.51, "TASK": 0.01}, {"member": "5.6 Å into the amorphous Si₃N₄ from interface 1, the metal face, (0001), of Al₀.₂₅Ga₀.₇₅N under Si₃N₄ (at Si205, which was bonded to four N)", "note": "In HSE06 these atoms have left their sites in the clean stack, by up to 1.5 Å: in charge +1, Ga293. The energies and levels of such a charge include that rearrangement. In HSE06's charge +1 the stack's own anions have bonded to each other (N269–N285), which takes two holes. A level that makes such a bond may be the stack's own, and the search reaches it beside only some defects.", "HSE06": 1.46, "HISS": 1.46, "TASK": 0.93, "r²SCAN": 0.83}], "agreement": {"margin": 0.05, "HISS against HSE06": {"on_each_member's_sign": {"agree": 4, "disagree": 0}, "on_each_pair's_order": {"agree": 5, "disagree": 0, "too_close_to_tell": 1}, "mean_difference": 0.312, "mean_absolute_difference_as_percent_of_the_mean_size": 23.5, "mean_absolute_difference_in_changes_between_members_as_percent_of_their_mean_size": 32.4}, "TASK against HSE06": {"on_each_member's_sign": {"agree": 2, "disagree": 1, "too_close_to_tell": 1}, "on_each_pair's_order": {"agree": 6, "disagree": 0}, "mean_difference": -0.895, "mean_absolute_difference_as_percent_of_the_mean_size": 67.3, "mean_absolute_difference_in_changes_between_members_as_percent_of_their_mean_size": 35.1}, "r²SCAN against HSE06": {"on_each_member's_sign": {"agree": 2, "disagree": 0}, "on_each_pair's_order": {"agree": 1, "disagree": 0}, "mean_difference": -0.775, "mean_absolute_difference_as_percent_of_the_mean_size": 42.8, "mean_absolute_difference_in_changes_between_members_as_percent_of_their_mean_size": 41.4}}}, {"quantity": "the level 0/−1, in eV over the valence edge of Al₀.₂₅Ga₀.₇₅N", "methods_and_checks": ["Plane-wave PAW DFT, with waves that fade out about a cutoff of 510 eV and end at 561, the one k-point (¼, ¼, ¼) and 0.01 eV of Gaussian smearing. The meta-GGA r²SCAN and the screened hybrid HSE06 each relaxed all the atoms, at a fixed lattice. Each cell is a periodic stack of 200 to 350 atoms or so, and a charge's images are corrected for in a model of layered dielectrics. Each charge has the lowest form that a search found near that site with the charge kept at the defect. Where a level lies outside the stack's gap, one of its charges is only metastable, and may lie several eV over a form that gives its carrier to the bands. A layer's band edges are calculated apart, in the same functional on a k-mesh, and lined up by the potential at its inner atoms. They are the bulk material's, and lack a thin layer's confinement, though a monolayer's are those of the lone sheet. A crystal's have r²SCAN's shift from spin–orbit coupling, which nothing else has, and a glass's lie in the tails of its bands. Against 10 measured levels of dangling bonds at Si and SiC under SiO₂, HSE06 was 0.58 eV off on average (28% of the gap). That failed our check, as it did no better between like cases than predicting no change. On Si its +1/0 levels were on average 0.31 eV too low (28%), and its 0/−1 levels 0.13 eV too high (12%). On SiC those of a C adatom over a second-layer C, which may not be the measured centre, were 2.01 eV too high (62%). On the hollow site, which was tried afterwards, its +1/0 level was 0.43 eV too low (13%), and its 0/−1 level 0.92 eV too high (28%). Against 46 measured levels of main-group defects in bulk crystals, placed in the middle of such stacks' channels, HSE06 gave a value for 43, and was 0.13 eV off on average (7% of the gap). That missed our marks, but beat predicting no change between like cases. Against 24 measured levels of transition metals placed likewise, HSE06 was 0.18 eV off on average (13% of the gap). That passed our check. Against 9 measured levels in insulators, which are less surely assigned, HSE06 gave a value for 7, and was 0.54 eV off on average (8% of the insulator's calculated gap), mostly too low. That missed our marks, but beat predicting no change between like cases. Against 36 measured valence offsets at insulators, HSE06 was 0.73 eV off on average (36% of their size), mostly too low. That missed our marks, but beat predicting no change between like cases. HSE06's isotropic hyperfine couplings were a median of 22% from 9 measured ones. That missed our marks, but beat predicting no change between like cases."], "members": [{"member": "1.7 Å into the amorphous Si₃N₄ from interface 1, the metal face, (0001), of Al₀.₂₅Ga₀.₇₅N under Si₃N₄ (at Si198, which was bonded to four N)", "note": "In HSE06's charge +1 the stack's own anions have bonded to each other (N243–N253), which takes two holes. A level that makes such a bond may be the stack's own, and the search reaches it beside only some defects.", "HSE06": 1.01, "HISS": 1.53, "TASK": 0.33, "r²SCAN": 0.48}, {"member": "1.9 Å into the amorphous Si₃N₄ from interface 1, the metal face, (0001), of Al₀.₂₅Ga₀.₇₅N under Si₃N₄ (at Si229, which was bonded to four N)", "note": "In HSE06 these two charges are never the lowest together. In HSE06 these atoms have left their sites in the clean stack, by up to 2.0 Å: in charge +1, Ga293 and Si203. The energies and levels of such a charge include that rearrangement. In HSE06's charge +1 the stack's own anions have bonded to each other (N281–N291), which takes two holes. A level that makes such a bond may be the stack's own, and the search reaches it beside only some defects. In HSE06's charge +1, 0 and −1 one of the stack's own H atoms has left its bond (Al136–H159 and N155–H156), which makes another defect. Its energy and levels include that reaction.", "HSE06": 1.09, "HISS": 1.38, "TASK": 0.74, "r²SCAN": 0.74}, {"member": "4.0 Å into the amorphous Si₃N₄ from interface 1, the metal face, (0001), of Al₀.₂₅Ga₀.₇₅N under Si₃N₄ (at Si202, which was bonded to four N)", "note": "In HSE06 these two charges are never the lowest together. In HSE06's charge +1 the defect's rebonding has left Si222 short of a bond, about 5 Å away and 2.8 Å into the amorphous Si₃N₄ from interface 2, the N face, (000-1), of Al₀.₂₅Ga₀.₇₅N under Si₃N₄. A carrier on such an atom counts as staying at the defect, but the place given and the model of the images don't follow it there. In HSE06's charge +1 the stack's own anions have bonded to each other (N238–N289), which takes two holes. A level that makes such a bond may be the stack's own, and the search reaches it beside only some defects.", "HISS": 1.24, "TASK": 0.55}, {"member": "5.6 Å into the amorphous Si₃N₄ from interface 1, the metal face, (0001), of Al₀.₂₅Ga₀.₇₅N under Si₃N₄ (at Si205, which was bonded to four N)", "note": "In HSE06 these atoms have left their sites in the clean stack, by up to 1.5 Å: in charge +1, Ga293. The energies and levels of such a charge include that rearrangement. In HSE06's charge +1 the stack's own anions have bonded to each other (N269–N285), which takes two holes. A level that makes such a bond may be the stack's own, and the search reaches it beside only some defects.", "HSE06": 1.63, "HISS": 2.14, "TASK": 1.11, "r²SCAN": 1.13}]}, {"quantity": "the formation energy of charge +1, in eV, with atoms exchanged with their elements and the Fermi level at the valence edge of Al₀.₂₅Ga₀.₇₅N", "methods_and_checks": ["Plane-wave PAW DFT, with waves that fade out about a cutoff of 510 eV and end at 561, the one k-point (¼, ¼, ¼) and 0.01 eV of Gaussian smearing. The meta-GGA r²SCAN and the screened hybrid HSE06 each relaxed all the atoms, at a fixed lattice. Each cell is a periodic stack of 200 to 350 atoms or so, and a charge's images are corrected for in a model of layered dielectrics. Each charge has the lowest form that a search found near that site with the charge kept at the defect. Where a level lies outside the stack's gap, one of its charges is only metastable, and may lie several eV over a form that gives its carrier to the bands. A layer's band edges are calculated apart, in the same functional on a k-mesh, and lined up by the potential at its inner atoms. They are the bulk material's, and lack a thin layer's confinement, though a monolayer's are those of the lone sheet. A crystal's have r²SCAN's shift from spin–orbit coupling, which nothing else has, and a glass's lie in the tails of its bands. Against 10 measured levels of dangling bonds at Si and SiC under SiO₂, HSE06 was 0.58 eV off on average (28% of the gap). That failed our check, as it did no better between like cases than predicting no change. On Si its +1/0 levels were on average 0.31 eV too low (28%), and its 0/−1 levels 0.13 eV too high (12%). On SiC those of a C adatom over a second-layer C, which may not be the measured centre, were 2.01 eV too high (62%). On the hollow site, which was tried afterwards, its +1/0 level was 0.43 eV too low (13%), and its 0/−1 level 0.92 eV too high (28%). Against 46 measured levels of main-group defects in bulk crystals, placed in the middle of such stacks' channels, HSE06 gave a value for 43, and was 0.13 eV off on average (7% of the gap). That missed our marks, but beat predicting no change between like cases. Against 24 measured levels of transition metals placed likewise, HSE06 was 0.18 eV off on average (13% of the gap). That passed our check. Against 9 measured levels in insulators, which are less surely assigned, HSE06 gave a value for 7, and was 0.54 eV off on average (8% of the insulator's calculated gap), mostly too low. That missed our marks, but beat predicting no change between like cases. Against 36 measured valence offsets at insulators, HSE06 was 0.73 eV off on average (36% of their size), mostly too low. That missed our marks, but beat predicting no change between like cases. HSE06's isotropic hyperfine couplings were a median of 22% from 9 measured ones. That missed our marks, but beat predicting no change between like cases."], "members": [{"member": "1.7 Å into the amorphous Si₃N₄ from interface 1, the metal face, (0001), of Al₀.₂₅Ga₀.₇₅N under Si₃N₄ (at Si198, which was bonded to four N)", "note": "In HSE06's charge +1 the stack's own anions have bonded to each other (N243–N253), which takes two holes. A level that makes such a bond may be the stack's own, and the search reaches it beside only some defects.", "HSE06": 3.04, "HISS": 2.73}, {"member": "1.9 Å into the amorphous Si₃N₄ from interface 1, the metal face, (0001), of Al₀.₂₅Ga₀.₇₅N under Si₃N₄ (at Si229, which was bonded to four N)", "note": "In HSE06 these atoms have left their sites in the clean stack, by up to 2.0 Å: in charge +1, Ga293 and Si203. The energies and levels of such a charge include that rearrangement. In HSE06's charge +1 the stack's own anions have bonded to each other (N281–N291), which takes two holes. A level that makes such a bond may be the stack's own, and the search reaches it beside only some defects. In HSE06's charge +1, 0 and −1 one of the stack's own H atoms has left its bond (Al136–H159 and N155–H156), which makes another defect. Its energy and levels include that reaction.", "HSE06": 1.61, "HISS": 1.42, "r²SCAN": 2.25}, {"member": "4.0 Å into the amorphous Si₃N₄ from interface 1, the metal face, (0001), of Al₀.₂₅Ga₀.₇₅N under Si₃N₄ (at Si202, which was bonded to four N)", "note": "In HSE06's charge +1 the defect's rebonding has left Si222 short of a bond, about 5 Å away and 2.8 Å into the amorphous Si₃N₄ from interface 2, the N face, (000-1), of Al₀.₂₅Ga₀.₇₅N under Si₃N₄. A carrier on such an atom counts as staying at the defect, but the place given and the model of the images don't follow it there. In HSE06's charge +1 the stack's own anions have bonded to each other (N238–N289), which takes two holes. A level that makes such a bond may be the stack's own, and the search reaches it beside only some defects.", "HSE06": 3.12, "HISS": 2.76, "r²SCAN": 3.77}, {"member": "5.6 Å into the amorphous Si₃N₄ from interface 1, the metal face, (0001), of Al₀.₂₅Ga₀.₇₅N under Si₃N₄ (at Si205, which was bonded to four N)", "note": "In HSE06 these atoms have left their sites in the clean stack, by up to 1.5 Å: in charge +1, Ga293. The energies and levels of such a charge include that rearrangement. In HSE06's charge +1 the stack's own anions have bonded to each other (N269–N285), which takes two holes. A level that makes such a bond may be the stack's own, and the search reaches it beside only some defects.", "HSE06": 0.4, "HISS": 0.2}]}, {"quantity": "the formation energy of charge 0, in eV, with atoms exchanged with their elements", "methods_and_checks": ["Plane-wave PAW DFT, with waves that fade out about a cutoff of 510 eV and end at 561, the one k-point (¼, ¼, ¼) and 0.01 eV of Gaussian smearing. The meta-GGA r²SCAN and the screened hybrid HSE06 each relaxed all the atoms, at a fixed lattice. Each cell is a periodic stack of 200 to 350 atoms or so, and a charge's images are corrected for in a model of layered dielectrics. Each charge has the lowest form that a search found near that site with the charge kept at the defect. Where a level lies outside the stack's gap, one of its charges is only metastable, and may lie several eV over a form that gives its carrier to the bands. A layer's band edges are calculated apart, in the same functional on a k-mesh, and lined up by the potential at its inner atoms. They are the bulk material's, and lack a thin layer's confinement, though a monolayer's are those of the lone sheet. A crystal's have r²SCAN's shift from spin–orbit coupling, which nothing else has, and a glass's lie in the tails of its bands. Against 10 measured levels of dangling bonds at Si and SiC under SiO₂, HSE06 was 0.58 eV off on average (28% of the gap). That failed our check, as it did no better between like cases than predicting no change. On Si its +1/0 levels were on average 0.31 eV too low (28%), and its 0/−1 levels 0.13 eV too high (12%). On SiC those of a C adatom over a second-layer C, which may not be the measured centre, were 2.01 eV too high (62%). On the hollow site, which was tried afterwards, its +1/0 level was 0.43 eV too low (13%), and its 0/−1 level 0.92 eV too high (28%). Against 46 measured levels of main-group defects in bulk crystals, placed in the middle of such stacks' channels, HSE06 gave a value for 43, and was 0.13 eV off on average (7% of the gap). That missed our marks, but beat predicting no change between like cases. Against 24 measured levels of transition metals placed likewise, HSE06 was 0.18 eV off on average (13% of the gap). That passed our check. Against 9 measured levels in insulators, which are less surely assigned, HSE06 gave a value for 7, and was 0.54 eV off on average (8% of the insulator's calculated gap), mostly too low. That missed our marks, but beat predicting no change between like cases. Against 36 measured valence offsets at insulators, HSE06 was 0.73 eV off on average (36% of their size), mostly too low. That missed our marks, but beat predicting no change between like cases. HSE06's isotropic hyperfine couplings were a median of 22% from 9 measured ones. That missed our marks, but beat predicting no change between like cases."], "members": [{"member": "1.7 Å into the amorphous Si₃N₄ from interface 1, the metal face, (0001), of Al₀.₂₅Ga₀.₇₅N under Si₃N₄ (at Si198, which was bonded to four N)", "note": "In HSE06's charge +1 the stack's own anions have bonded to each other (N243–N253), which takes two holes. A level that makes such a bond may be the stack's own, and the search reaches it beside only some defects.", "HSE06": 3.74, "HISS": 3.78, "r²SCAN": 3.54}, {"member": "1.9 Å into the amorphous Si₃N₄ from interface 1, the metal face, (0001), of Al₀.₂₅Ga₀.₇₅N under Si₃N₄ (at Si229, which was bonded to four N)", "note": "In HSE06 these atoms have left their sites in the clean stack, by up to 2.0 Å: in charge +1, Ga293 and Si203. The energies and levels of such a charge include that rearrangement. In HSE06's charge +1 the stack's own anions have bonded to each other (N281–N291), which takes two holes. A level that makes such a bond may be the stack's own, and the search reaches it beside only some defects. In HSE06's charge +1, 0 and −1 one of the stack's own H atoms has left its bond (Al136–H159 and N155–H156), which makes another defect. Its energy and levels include that reaction.", "HSE06": 3.77, "HISS": 3.97, "r²SCAN": 3.49}, {"member": "4.0 Å into the amorphous Si₃N₄ from interface 1, the metal face, (0001), of Al₀.₂₅Ga₀.₇₅N under Si₃N₄ (at Si202, which was bonded to four N)", "note": "In HSE06's charge +1 the defect's rebonding has left Si222 short of a bond, about 5 Å away and 2.8 Å into the amorphous Si₃N₄ from interface 2, the N face, (000-1), of Al₀.₂₅Ga₀.₇₅N under Si₃N₄. A carrier on such an atom counts as staying at the defect, but the place given and the model of the images don't follow it there. In HSE06's charge +1 the stack's own anions have bonded to each other (N238–N289), which takes two holes. A level that makes such a bond may be the stack's own, and the search reaches it beside only some defects.", "HSE06": 4.12, "HISS": 4.26}, {"member": "5.6 Å into the amorphous Si₃N₄ from interface 1, the metal face, (0001), of Al₀.₂₅Ga₀.₇₅N under Si₃N₄ (at Si205, which was bonded to four N)", "note": "In HSE06 these atoms have left their sites in the clean stack, by up to 1.5 Å: in charge +1, Ga293. The energies and levels of such a charge include that rearrangement. In HSE06's charge +1 the stack's own anions have bonded to each other (N269–N285), which takes two holes. A level that makes such a bond may be the stack's own, and the search reaches it beside only some defects.", "HSE06": 1.86, "HISS": 1.66, "r²SCAN": 1.82}], "agreement": {"margin": 0.05, "all methods": {"on_each_member's_sign": {"agree": 4, "disagree": 0}, "on_each_pair's_order": {"agree": 5, "disagree": 0, "too_close_to_tell": 1}}, "HISS against HSE06": {"on_each_member's_sign": {"agree": 4, "disagree": 0}, "on_each_pair's_order": {"agree": 5, "disagree": 0, "too_close_to_tell": 1}, "mean_difference": 0.045, "mean_absolute_difference_as_percent_of_the_mean_size": 4.3, "mean_absolute_difference_in_changes_between_members_as_percent_of_their_mean_size": 19.1}, "r²SCAN against HSE06": {"on_each_member's_sign": {"agree": 3, "disagree": 0}, "on_each_pair's_order": {"agree": 2, "disagree": 0, "too_close_to_tell": 1}, "mean_difference": -0.173, "mean_absolute_difference_as_percent_of_the_mean_size": 5.5, "mean_absolute_difference_in_changes_between_members_as_percent_of_their_mean_size": 12.6}}}, {"quantity": "the formation energy of charge −1, in eV, with atoms exchanged with their elements and the Fermi level at the valence edge of Al₀.₂₅Ga₀.₇₅N", "methods_and_checks": ["Plane-wave PAW DFT, with waves that fade out about a cutoff of 510 eV and end at 561, the one k-point (¼, ¼, ¼) and 0.01 eV of Gaussian smearing. The meta-GGA r²SCAN and the screened hybrid HSE06 each relaxed all the atoms, at a fixed lattice. Each cell is a periodic stack of 200 to 350 atoms or so, and a charge's images are corrected for in a model of layered dielectrics. Each charge has the lowest form that a search found near that site with the charge kept at the defect. Where a level lies outside the stack's gap, one of its charges is only metastable, and may lie several eV over a form that gives its carrier to the bands. A layer's band edges are calculated apart, in the same functional on a k-mesh, and lined up by the potential at its inner atoms. They are the bulk material's, and lack a thin layer's confinement, though a monolayer's are those of the lone sheet. A crystal's have r²SCAN's shift from spin–orbit coupling, which nothing else has, and a glass's lie in the tails of its bands. Against 10 measured levels of dangling bonds at Si and SiC under SiO₂, HSE06 was 0.58 eV off on average (28% of the gap). That failed our check, as it did no better between like cases than predicting no change. On Si its +1/0 levels were on average 0.31 eV too low (28%), and its 0/−1 levels 0.13 eV too high (12%). On SiC those of a C adatom over a second-layer C, which may not be the measured centre, were 2.01 eV too high (62%). On the hollow site, which was tried afterwards, its +1/0 level was 0.43 eV too low (13%), and its 0/−1 level 0.92 eV too high (28%). Against 46 measured levels of main-group defects in bulk crystals, placed in the middle of such stacks' channels, HSE06 gave a value for 43, and was 0.13 eV off on average (7% of the gap). That missed our marks, but beat predicting no change between like cases. Against 24 measured levels of transition metals placed likewise, HSE06 was 0.18 eV off on average (13% of the gap). That passed our check. Against 9 measured levels in insulators, which are less surely assigned, HSE06 gave a value for 7, and was 0.54 eV off on average (8% of the insulator's calculated gap), mostly too low. That missed our marks, but beat predicting no change between like cases. Against 36 measured valence offsets at insulators, HSE06 was 0.73 eV off on average (36% of their size), mostly too low. That missed our marks, but beat predicting no change between like cases. HSE06's isotropic hyperfine couplings were a median of 22% from 9 measured ones. That missed our marks, but beat predicting no change between like cases."], "members": [{"member": "1.7 Å into the amorphous Si₃N₄ from interface 1, the metal face, (0001), of Al₀.₂₅Ga₀.₇₅N under Si₃N₄ (at Si198, which was bonded to four N)", "note": "In HSE06's charge +1 the stack's own anions have bonded to each other (N243–N253), which takes two holes. A level that makes such a bond may be the stack's own, and the search reaches it beside only some defects.", "HSE06": 4.74, "HISS": 5.31, "r²SCAN": 4.02}, {"member": "1.9 Å into the amorphous Si₃N₄ from interface 1, the metal face, (0001), of Al₀.₂₅Ga₀.₇₅N under Si₃N₄ (at Si229, which was bonded to four N)", "note": "In HSE06 these atoms have left their sites in the clean stack, by up to 2.0 Å: in charge +1, Ga293 and Si203. The energies and levels of such a charge include that rearrangement. In HSE06's charge +1 the stack's own anions have bonded to each other (N281–N291), which takes two holes. A level that makes such a bond may be the stack's own, and the search reaches it beside only some defects. In HSE06's charge +1, 0 and −1 one of the stack's own H atoms has left its bond (Al136–H159 and N155–H156), which makes another defect. Its energy and levels include that reaction.", "HSE06": 4.86, "HISS": 5.35, "r²SCAN": 4.23}, {"member": "4.0 Å into the amorphous Si₃N₄ from interface 1, the metal face, (0001), of Al₀.₂₅Ga₀.₇₅N under Si₃N₄ (at Si202, which was bonded to four N)", "note": "In HSE06's charge +1 the defect's rebonding has left Si222 short of a bond, about 5 Å away and 2.8 Å into the amorphous Si₃N₄ from interface 2, the N face, (000-1), of Al₀.₂₅Ga₀.₇₅N under Si₃N₄. A carrier on such an atom counts as staying at the defect, but the place given and the model of the images don't follow it there. In HSE06's charge +1 the stack's own anions have bonded to each other (N238–N289), which takes two holes. A level that makes such a bond may be the stack's own, and the search reaches it beside only some defects.", "HSE06": 5.11, "HISS": 5.51, "r²SCAN": 4.53}, {"member": "5.6 Å into the amorphous Si₃N₄ from interface 1, the metal face, (0001), of Al₀.₂₅Ga₀.₇₅N under Si₃N₄ (at Si205, which was bonded to four N)", "note": "In HSE06 these atoms have left their sites in the clean stack, by up to 1.5 Å: in charge +1, Ga293. The energies and levels of such a charge include that rearrangement. In HSE06's charge +1 the stack's own anions have bonded to each other (N269–N285), which takes two holes. A level that makes such a bond may be the stack's own, and the search reaches it beside only some defects.", "HSE06": 3.49, "HISS": 3.79, "r²SCAN": 2.95}], "agreement": {"margin": 0.05, "all methods": {"on_each_member's_sign": {"agree": 4, "disagree": 0}, "on_each_pair's_order": {"agree": 5, "disagree": 0, "too_close_to_tell": 1}}, "HISS against HSE06": {"on_each_member's_sign": {"agree": 4, "disagree": 0}, "on_each_pair's_order": {"agree": 5, "disagree": 0, "too_close_to_tell": 1}, "mean_difference": 0.44, "mean_absolute_difference_as_percent_of_the_mean_size": 9.7, "mean_absolute_difference_in_changes_between_members_as_percent_of_their_mean_size": 18.1}, "r²SCAN against HSE06": {"on_each_member's_sign": {"agree": 4, "disagree": 0}, "on_each_pair's_order": {"agree": 6, "disagree": 0}, "mean_difference": -0.618, "mean_absolute_difference_as_percent_of_the_mean_size": 13.6, "mean_absolute_difference_in_changes_between_members_as_percent_of_their_mean_size": 11.8}}}, {"quantity": "the level +1/−1, in eV over the valence edge of Al₀.₂₅Ga₀.₇₅N", "methods_and_checks": ["Plane-wave PAW DFT, with waves that fade out about a cutoff of 510 eV and end at 561, the one k-point (¼, ¼, ¼) and 0.01 eV of Gaussian smearing. The meta-GGA r²SCAN and the screened hybrid HSE06 each relaxed all the atoms, at a fixed lattice. Each cell is a periodic stack of 200 to 350 atoms or so, and a charge's images are corrected for in a model of layered dielectrics. Each charge has the lowest form that a search found near that site with the charge kept at the defect. Where a level lies outside the stack's gap, one of its charges is only metastable, and may lie several eV over a form that gives its carrier to the bands. A layer's band edges are calculated apart, in the same functional on a k-mesh, and lined up by the potential at its inner atoms. They are the bulk material's, and lack a thin layer's confinement, though a monolayer's are those of the lone sheet. A crystal's have r²SCAN's shift from spin–orbit coupling, which nothing else has, and a glass's lie in the tails of its bands. Against 10 measured levels of dangling bonds at Si and SiC under SiO₂, HSE06 was 0.58 eV off on average (28% of the gap). That failed our check, as it did no better between like cases than predicting no change. On Si its +1/0 levels were on average 0.31 eV too low (28%), and its 0/−1 levels 0.13 eV too high (12%). On SiC those of a C adatom over a second-layer C, which may not be the measured centre, were 2.01 eV too high (62%). On the hollow site, which was tried afterwards, its +1/0 level was 0.43 eV too low (13%), and its 0/−1 level 0.92 eV too high (28%). Against 46 measured levels of main-group defects in bulk crystals, placed in the middle of such stacks' channels, HSE06 gave a value for 43, and was 0.13 eV off on average (7% of the gap). That missed our marks, but beat predicting no change between like cases. Against 24 measured levels of transition metals placed likewise, HSE06 was 0.18 eV off on average (13% of the gap). That passed our check. Against 9 measured levels in insulators, which are less surely assigned, HSE06 gave a value for 7, and was 0.54 eV off on average (8% of the insulator's calculated gap), mostly too low. That missed our marks, but beat predicting no change between like cases. Against 36 measured valence offsets at insulators, HSE06 was 0.73 eV off on average (36% of their size), mostly too low. That missed our marks, but beat predicting no change between like cases. HSE06's isotropic hyperfine couplings were a median of 22% from 9 measured ones. That missed our marks, but beat predicting no change between like cases."], "members": [{"member": "1.9 Å into the amorphous Si₃N₄ from interface 1, the metal face, (0001), of Al₀.₂₅Ga₀.₇₅N under Si₃N₄ (at Si229, which was bonded to four N)", "note": "In HSE06 these atoms have left their sites in the clean stack, by up to 2.0 Å: in charge +1, Ga293 and Si203. The energies and levels of such a charge include that rearrangement. In HSE06's charge +1 the stack's own anions have bonded to each other (N281–N291), which takes two holes. A level that makes such a bond may be the stack's own, and the search reaches it beside only some defects. In HSE06's charge +1, 0 and −1 one of the stack's own H atoms has left its bond (Al136–H159 and N155–H156), which makes another defect. Its energy and levels include that reaction.", "HSE06": 1.62, "HISS": 1.97, "TASK": 0.96}, {"member": "4.0 Å into the amorphous Si₃N₄ from interface 1, the metal face, (0001), of Al₀.₂₅Ga₀.₇₅N under Si₃N₄ (at Si202, which was bonded to four N)", "note": "In HSE06's charge +1 the defect's rebonding has left Si222 short of a bond, about 5 Å away and 2.8 Å into the amorphous Si₃N₄ from interface 2, the N face, (000-1), of Al₀.₂₅Ga₀.₇₅N under Si₃N₄. A carrier on such an atom counts as staying at the defect, but the place given and the model of the images don't follow it there. In HSE06's charge +1 the stack's own anions have bonded to each other (N238–N289), which takes two holes. A level that makes such a bond may be the stack's own, and the search reaches it beside only some defects.", "HISS": 1.38, "TASK": 0.28, "r²SCAN": 0.38}]}]}